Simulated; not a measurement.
{"formula": "Mg3(AsO4)2", "space_group": "Cmce", "property": "band gap", "method": {"name": "HSE06, without phonons or spin–orbit coupling, but for the values that name the coupling", "program": "dft", "known_error": "In our tests on crystals other than halides to which it gave 4 to 6 eV, HSE06 missed 14 measured band gaps by 0.4 eV on average, nearly always too narrow, and 28 edges of absorption by as much, either way."}, "notes": ["Coordinates of k are in the reciprocal axes of the conventional cell."], "caution": "The crystal's structure or ground state is in some doubt; see the notes after the results.", "values": {"band_gap_eV": 5.08, "gap_type": "indirect", "valence_top_at": "zone-boundary point k = (0, 1, 0)", "conduction_bottom_at": "Γ", "least_direct_gap_eV": 5.24, "least_direct_gap_at": "Γ", "band_gap_with_spin_orbit_eV": 5.08}, "structure": {"cell": {"a": 6.02, "b": 11.293, "c": 8.195}, "sites": [["Mg", "4a", 0, 0, 0], ["Mg", "8e", 0.25, 0.1391, 0.25], ["As", "8f", 0, 0.1208, 0.6156], ["O", "8f", 0, -0.0004, 0.251], ["O", "8f", 0, 0.2457, 0.7275], ["O", "16g", 0.2314, 0.1187, 0.5001]], "relaxed_in": "r²SCAN", "starting_structure": "a calculated one from the Materials Project"}, "ground_state": {"method": "r²SCAN", "program": "dft", "energy_above_hull_meV_per_atom": 6, "band_gap_eV": 3.84, "magnetic_order": "none"}, "notes_on_the_results": {"notes": ["Spin–orbit coupling doesn't change the gap in r²SCAN on this structure, and so is taken not to change HSE06's.", "The remaining notes are on the crystal's structure and ground state.", "The crystal lies 6 meV per atom above another structure of this formula, one from the Materials Project in space group I-4."]}, "run_times": {"this_property": ["HSE06 single point with band energies (26 atoms, 3×3×3 k-mesh, bands at 5 k-points): 23 s on 16 vCPUs (Intel Xeon).", "r²SCAN+SOC single point with band energies (26 atoms, 45 k-points, with a search for the band edges over many further k-points): 24 s on 16 vCPUs (Intel Xeon).", "Together these used 13 vCPU-minutes.", "Of these, the runs added for a study of the band edges with spin–orbit coupling (methods run: r²SCAN+SOC) used 6.4 vCPU-minutes.", "A calculation may also rest on runs that weren't added for it."]}}